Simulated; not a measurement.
{"formula": "YCuTeS", "space_group": "P2_1/c", "property": "point defect", "of": {"defect": "Te on S's site"}, "method": {"name": "HSE06 supercell at one k-point, with the atoms held where r²SCAN left them after a search in PBEsol, and corrected for its size", "program": "VASP 6.6.1, with our DFT code for the band gap and the permittivities, and pydefect 0.10.1 for the correction"}, "notes": ["Charges from +2 to −2 were calculated, in a supercell of 48 atoms whose images lie 9.7 Å apart. There, at one mean-value k-point, away from Γ, VASP relaxed 15 defect structures with PBEsol, and then, with r²SCAN, the best at each charge that the defect held. A relaxation stops, often at its first step in the second functional, once it is predicted to gain under 4 meV more in the first or 8 meV in the second, and that gain is counted. One that runs out of steps may have up to 50 meV left. The size correction (after Kumagai and Oba) uses a static permittivity of 20 to 37 by axis.", "An electron that might trap itself beside it wasn't sought. Only the nearest neighbours are listed, so longer bonds may be left out.", "The remaining notes are on the crystal's structure and ground state.", "r²SCAN puts Cu's and Ag's filled d levels too high, so such a compound's gap is typically 0.6 to 1.1 eV too narrow, and can close.", "With spin–orbit coupling a gap in r²SCAN is usually too narrow, so it needn't be nearer the real one than the gap without."], "structure": {"cell": {"a": 6.309, "b": 7.42, "c": 7.441, "beta": 92.73}, "sites": [["Y", "4e", 0.1377, 0.0227, 0.2699], ["Cu", "4e", 0.4229, 0.6543, 0.4637], ["Te", "4e", 0.3791, 0.1115, 0.7242], ["S", "4e", 0.0774, 0.7322, 0.4993]], "relaxed_in": "r²SCAN", "starting_structure": "a guess, made by putting other elements into another crystal's structure, and relaxing or resizing it with learned potentials"}, "values": {"host_band_gap_eV": 1.13, "stable_charges": [0], "transition_levels": []}, "ground_state": {"method": "r²SCAN", "program": "our DFT code", "energy_above_hull_meV_per_atom": 35, "magnetic_order": "none"}, "notes_on_the_results": {"notes": ["VASP then ran HSE06 on one of the defect's structures and on the perfect cell, with the atoms held. Those are the states that were stable in r²SCAN or might become so, and the hybrid hasn't tested any other charge. The valence-band top is the perfect cell's highest level, moved by r²SCAN's step from its k-point to the true top, and the gap of 1.1 eV is HSE06's by our DFT code. These values leave out spin–orbit coupling, which narrows the ground state's gap by 0.10 eV.", "The defect is neutral at every Fermi level, with no level found in the gap. No positive state was found to be stable in the gap. No negative state was found to be stable in the gap.", "Counting from the valence-band top, the study from r²SCAN's energies, in the same gap, has no level in the gap.", "At a charge of 0, it has 1 Cu at 2.53 Å and 4 Y at 2.96 to 3.06 Å, where S had 1 Cu at 2.28 Å and 4 Y at 2.78 to 2.88 Å."], "on_the_method": {"known_error": "This sort of defect wasn't checked systematically, but donors' levels deeper than 0.1 eV were 0.3 eV from measured ones on average, and anion vacancies' 0.5 eV."}}, "run_times": {"this_property": ["Our DFT code, r²SCAN single point (16 atoms, 36 k-points): 15 s on 4 vCPUs (Intel Xeon).", "Our DFT code, HSE06 single point with band energies (16 atoms, 54 k-points, bands at 1 k-point): 4.4 min on 16 vCPUs (AMD EPYC).", "Our DFT code, HSE06 single point (16 atoms, 54 k-points): 3.6 min on 16 vCPUs (AMD EPYC).", "Our DFT code, r²SCAN single point with band energies (16 atoms, 54 k-points, bands at 4 k-points): 19 s on 4 vCPUs (Intel Xeon).", "Our DFT code, r²SCAN DFPT Γ-point phonons, permittivity and Born charges with their ground state (16 atoms, 108 k-points, 441-point k-mesh for the density and further k-points of its own for the field's response): 6.4 min on 16 vCPUs (AMD EPYC).", "pydefect, finite-size charge corrections, 12 runs: 2 to 3 s each on 4 vCPUs, summing to 26 s.", "Its runs, timed or not, include those on the perfect crystal, and the semilocal search for the defect's structures."]}}